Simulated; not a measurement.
{"formula": "Cs2VCl4F2", "space_group": "C2/m", "property": "magnetic ground state among collinear orders", "method": {"name": "r²SCAN+U+rVV10 (U = 1 eV on V)", "program": "dft", "known_error": "On oxides and halides with a U in our tests, it told rightly whether a magnet has a net moment or is an antiferromagnet in 158 of 184, missed measured ordered moments by 0.3 μB on average, and gave an order to 10 of 11 that really have none. Its competing phases and elements may have used any of our builds. Put on one zero, their energies agreed within 0.13 meV per atom in nine of ten, but about one magnetic run in fifty ended in another state."}, "notes": ["The moments are spins alone, and a site's is that within a sphere whose radius is about 0.4 of its atom's shortest bond.", "In our tests on five chlorides and bromides, the gap in r²SCAN with a U was up to 1.5 eV too narrow. We have tested no fluoride, whose gap may be several eV too narrow.", "A U can give moments to a compound with one d electron that really has none, as it does the metal SrVO₃, and VO₂, whose ions really pair."], "caution": "Some of these results are doubtful; see the notes after them.", "values": {"magnetic_order": "antiferromagnetic", "kind_of_order_is_decided_in_this_method": true, "net_moment_μB_per_formula_unit": 0.0, "site_moments_μB": {"V": [0.74, -0.74]}, "list_of_orders": [{"order": "the ground state's order (spins opposed in half of the V–V pairs at 6.99 Å, half at 7.02 Å and all at 7.15 Å)", "energy_meV_per_magnetic_atom": -0.6}, {"order": "spins opposed in half of the V–V pairs at 6.99 Å, half at 7.02 Å and none at 7.15 Å", "energy_meV_per_magnetic_atom": -0.4}, {"order": "spins opposed in all of the V–V pairs at 6.99 Å, none at 7.02 Å and all at 7.15 Å", "energy_meV_per_magnetic_atom": -0.3}, {"order": "spins opposed in none of the V–V pairs at 6.99 Å, all at 7.02 Å and all at 7.15 Å", "energy_meV_per_magnetic_atom": -0.2}, {"order": "parallel spins", "energy_meV_per_magnetic_atom": 0}]}, "structure": {"cell": {"a": 12.121, "b": 7.087, "c": 7.148, "beta": 126.51}, "sites": [["Cs", "4i", 0.2492, 0, 0.7784], ["V", "2a", 0, 0, 0], ["Cl", "8j", 0.0186, 0.2346, 0.2507], ["F", "4i", 0.1816, 0, 0.1536]], "relaxed_in": "r²SCAN+U+rVV10 (U = 1 eV on V)", "starting_structure": "a calculated one, made by putting other elements into a structure from the Materials Project or the Crystallography Open Database and relaxing it with the learned potential PET-OMat"}, "ground_state": {"method": "r²SCAN+U+rVV10", "program": "dft", "energy_above_hull_meV_per_atom": 0}, "notes_on_the_results": {"notes": ["By their coarse meshes of k-points, the list's energies can be several meV off.", "The lowest orders that were compared lie within 1 meV per magnetic atom of each other, so in this method the crystal would order only below about 10 K, if at all, unless other pairs of spins couple more strongly.", "Spins are opposed in half of the V–V pairs at 6.99 Å and in half at 7.02 Å. The spins form alternating (1 1 −1) layers, 5.0 Å apart. With its spins parallel, the net moment is 1.00 μB per formula unit, which counts the spin outside the spheres too.", "This is the lowest state found from seven collinear starts. The list's distances and energies, per V, are from rougher runs with fewer k-points, on the structure relaxed from parallel spins. With the full k-points, and relaxed only where that promised a gain, this state lies 0.6 meV per V below parallel spins. Relaxing this order promised next to no gain, so its structure is the one to which the parallel start relaxed. The list leaves out further states, from 0.0 up.", "The electrons with a U may settle in several states, and this is the lowest that a search found in this cell."]}}